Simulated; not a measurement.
{"formula": "C8H8Cu2N8", "space_group": "P2_1/c", "property": "point defect", "of": {"defect": "O on N's site", "site": ["N", "4e", 0.0555, 0.2013, 0.7207]}, "method": {"name": "r²SCAN+rVV10 supercell at one k-point, searched from several starting structures in PBEsol, corrected for its size, and set against HSE06's band edges", "program": "VASP 6.6.1, with our DFT code for the band edges and the permittivity, and pydefect 0.10.1 for the correction"}, "notes": ["Charges from +1 to −1 were calculated, in a supercell of 104 atoms whose images lie 8.4 Å apart. There, at one mean-value k-point, away from Γ, VASP relaxed twelve defect structures with PBEsol, and then, with r²SCAN+rVV10, the best at each charge that the defect held. A relaxation stops, often at its first step in the second functional, once it is predicted to gain under 4 meV more in the first or 8 meV in the second, and that gain is counted. One that runs out of steps may have up to 50 meV left. The size correction (after Kumagai and Oba) uses a static permittivity of 3.6 to 3.9 by axis. Of three sites it is on the one that is lowest at a charge of +1, by 2.05 and 3.80 eV in PBEsol. Its other charges were started only there, and on another site its levels may differ. Of the four sites that N has, only three were calculated.", "The remaining notes are on the crystal's structure and ground state.", "The gap in r²SCAN+rVV10 is typically 20 to 30% too narrow, by our tests."], "caution": "Some of these results are doubtful; see the notes after them.", "structure": {"cell": {"a": 5.961, "b": 12.711, "c": 8.429, "beta": 118.93}, "sites": [["Cu", "4e", 0.038, 0.1526, 0.4962], ["C", "4e", 0.0302, 0.0286, 0.0878], ["C", "4e", 0.0597, 0.2461, 0.3364], ["C", "4e", 0.4382, 0.5622, 0.8049], ["C", "4e", 0.479, 0.1013, 0.2545], ["N", "4e", 0.0555, 0.2013, 0.7207], ["N", "4e", 0.2914, 0.5657, 0.1319], ["N", "4e", 0.304, 0.0234, 0.2118], ["N", "4e", 0.3176, 0.0388, 0.6004], ["H", "4e", 0.0227, 0.6115, 0.4368], ["H", "4e", 0.0694, 0.0083, 0.8468], ["H", "4e", 0.3504, 0.637, 0.8017], ["H", "4e", 0.4294, 0.1803, 0.202]], "relaxed_in": "r²SCAN+rVV10", "starting_structure": "a measured one from the Crystallography Open Database"}, "values": {"host_band_gap_eV": 4.09, "stable_charges": [1, 0, -1], "transition_levels": [{"charges": "+1/0", "above_valence_band_eV": 2.39, "below_conduction_band_eV": 1.7}, {"charges": "0/-1", "above_valence_band_eV": 3.9, "below_conduction_band_eV": 0.19}], "formation_energy_with_fermi_level_at_valence_band_top_eV": {"+1": -0.17, "0": 2.22, "-1": 6.12}, "formation_energy_with_fermi_level_in_mid_gap_eV": 1.87, "growth_for_these_energies": {"chemical_potentials_from_elements_at_0_K_eV": {"O": -2.29, "N": 0.0}, "in_equilibrium_with": ["the phases into which the crystal would decompose, in its place", "elemental C", "solid C₃H₆N₆", "solid NH₄CH₂O₂N from the Materials Project"]}, "unpaired_electrons": {"+1": 0, "0": 1, "-1": 0}, "capture_of_a_carrier": {"charge_before": 0, "captures": "hole", "zero_phonon_line_eV": 2.39, "relaxation_energy_eV": 0.7, "mean_phonon_energy_meV": 103, "huang_rhys_factor": null, "classical_barrier_to_nonradiative_capture_eV": 1.03, "emission_peak_if_radiative_eV": 1.69, "emission_width_at_300_K_eV": 0.64}}, "ground_state": {"method": "r²SCAN+rVV10", "program": "our DFT code", "energy_above_hull_meV_per_atom": 247, "magnetic_order": "none"}, "notes_on_the_results": {"notes": ["Aligned by the mean electrostatic potential, HSE06's valence-band top lies 0.82 eV below r²SCAN+rVV10's, and its conduction-band bottom 0.51 eV above r²SCAN+rVV10's, whose gap is 2.76 eV with the supercell's settings. Unless it is said below, a deep level stays put while those edges move, so its depth changes by that edge's shift.", "At a charge of +1, it has 1 C at 1.16 Å, where N had 1 C at 1.17 Å, and lies 0.4 Å off the site. At a charge of 0, with one unpaired electron and 69% of the atoms' spin on one C and one O, it has 1 C at 1.22 Å, where N had 1 C at 1.17 Å, and lies 0.3 Å off the site. At a charge of −1, it has 1 C at 1.23 Å, where N had 1 C at 1.17 Å, and lies 0.4 Å off the site.", "By these energies the crystal can't form from H₂ and N₂ at 1000 K and 1 bar (−0.71 eV for H and −1.03 eV for N), so, of the growths that its competing phases allow, the one that needs the least of those gases is taken, whether or not it is the best. These energies put the crystal 247 meV per atom above its competing phases of other formulas, so it is taken as level with them, which narrows the chemical potentials' range or fixes them.", "At a charge of 0 the defect can capture a hole from the valence-band top, which frees 2.39 eV. The atoms then move, by 4.1 amu^½ Å in mass-weighted distance, and give 0.70 eV to phonons, so the emission peaks at 1.69 eV. Of that relaxation, 0.10 eV is the correction for the cell's size, mostly for the ions' polarisation beyond it. The motion and its forces are only those within the cell. By the forces that set off that motion, the phonons' mean energy is 103 meV, and so the Huang–Rhys factor is 6.8. That makes the band 0.63 eV wide at half its height in the cold, and 0.64 eV at 300 K. The two states' parabolas cross 1.0 eV up, which is the classical barrier to capture without light. Any error in HSE06's gap passes into these energies. Stiff modes rule the phonons' mean energy, and far softer ones the atoms' motion, so that Huang–Rhys factor can't be trusted. The hole is taken from its band's edge, though by this method it first traps itself in this crystal, by 0.20 eV, which would lower the zero-phonon line by as much. In our tests in GaN, this method's emission peaks were 0.15 to 0.9 eV too low.", "With the Fermi level less than 0.17 eV above the valence-band top its energy is below zero, so it would form until it had pushed the Fermi level back. No growth is in equilibrium with so unstable a crystal. Its own atoms' chemical potentials are on average 0.25 eV higher than those that are used, and one element's may be many times that, which would shift the formation energies, but not the levels.", "The level (0/−1) lies inside r²SCAN's own conduction band, and would leave the gap if it moved with that edge to HSE06's. By this method, the last electron at a charge of −1 is bound hardly more deeply, if at all, than one that traps itself in the perfect crystal, which gains perhaps 0.22 eV with its self-interaction avoided. So it may belong or pass to the host, and that charge may not be stable. Only the nearest neighbours are listed, so longer bonds may be left out. HSE06 often makes so wide a gap too narrow, by a few tenths of an eV or, in the widest, by over 2 eV, so levels may lie further from one edge or both than is given, and one just inside the true gap may be missed. The edges' error also passes into the formation energies of charged states, and of those with a shallow or localised carrier."], "on_the_method": {"known_error": "Twenty donors' levels were 0.15 eV from measured ones on average, but the seven deeper than 0.1 eV were 0.4 off and the worst 1.4; formation energies were 0.5 eV off for Schottky and Frenkel pairs, nearly all in halides, and a like calculation of neutral oxygen vacancies was 0.8 eV off."}}, "run_times": {"this_property": ["Our DFT code, r²SCAN single point, 2 runs (52 atoms): 8 s (24 k-points) and 11 s (90 k-points) on 16 vCPUs (AMD EPYC).", "Our DFT code, r²SCAN single point with band energies, 3 runs (52 atoms): from 10 s (24 k-points, bands at 22 k-points) to 23 s (24 k-points, bands at 60 k-points) on 16 vCPUs (AMD EPYC), summing to 43 s.", "Our DFT code, HSE06 single point with band energies (52 atoms, 24 k-points, bands at 4 k-points): 3.0 min on 32 vCPUs (AMD EPYC).", "Our DFT code, r²SCAN DFPT Γ-point phonons, permittivity and Born charges with their ground state (52 atoms, 40 k-points, further k-points of its own for the field's response): 3.8 min on 16 vCPUs (AMD EPYC).", "pydefect, finite-size charge corrections, 13 runs: 2 to 3 s each on 4 vCPUs (AMD EPYC), summing to 31 s.", "Its runs, timed or not, include those on the perfect crystal, and any on an element, but not those behind its hull of competing phases."]}}